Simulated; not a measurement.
{"material": "amorphous Ta₀.₉Sn₀.₁O₂.₄₅ on 4H-SiC", "family": "amorphous insulators on GaN and silicon carbide", "design": {"channel": "4H-SiC", "host": "Ta", "guest": "Sn", "share": 0.1, "nitrogen": 0}, "what": "band alignment of amorphous Ta₀.₉Sn₀.₁O₂.₄₅ on 4H-SiC(0001)", "method": "The line-up is the mean of 10 stacks in r²SCAN, and the insulator's edges are the median of 6 vibrating cells in dielectric-dependent PBE0. All were quenched with the learned potential PET-MAD. The channel's edges are HSE06's, with spin–orbit coupling. The code is our DFT code, but for the channel's lattice and spin–orbit shift and the permittivity, which are VASP's. The interfaces are abrupt, with no interlayer. A stack has a gap if r²SCAN gives it over 0.3 eV at its one k-point. The others are averaged in, and the barriers are unsound if they are the majority. The optical permittivity is from r²SCAN in VASP.", "check_against_measurements": {"summary": "Barriers for holes were compared with 18 photoemission values from three groups, mostly of simple oxides on GaN. A change of insulator within one group's values was 0.63 eV off, against 1.03 eV for predicting no change, but among the metal oxides alone it was hardly better than predicting no change. Barriers for electrons failed the same check (1.6 eV off, no better than no change), and oxynitrides, the interface's own dipole and the other properties are unchecked.", "properties": {"barrier for holes": {"bar": "missed, with an error in a change of 0.63 eV, where 0.5 was allowed and predicting no change gives 1.03", "least_change_taken_as_resolved": "0.65 eV"}}, "failed": {"barrier for electrons": "an error in a change of 1.63 eV, against a bar of 0.50 and 1.60 for predicting no change"}}, "known_limit": "Against 12 measured cases on GaN and SiC, ten of this method's conduction edges were within about 0.8 eV, as often high as low. MgO's was about 3 eV too low, and that of an oxide of Al and Ti 1.5 eV too high. So a change in the barrier for electrons between insulators was no better than predicting none.", "caveats": ["By our own rule, a cell is partly crystallised if its cations' strongest Bragg peak is over half a perfect crystal's. Glassy ones have 0.15 to 0.4 of it, and some lie between.", "The hybrid's gaps of these glasses can miss those of real films by about 2 eV either way. Silica's is 9.9 eV against a measured 8.9 (Afanas'ev and Stesmans, 2000), and MgO's barriers on GaN are 2.3 eV for holes and 0.1 for electrons, against a measured 1.2 and 2.8 (Supardan and colleagues, 2019)."], "percent_of_stacks_with_a_gap": 60.0, "channel_gap_ev": 3.137, "values": {"electron_barrier_ev": 0.52, "hole_barrier_ev": 2.0, "insulator_gap_ev": 5.657, "density_g_cm3": 6.741, "optical_permittivity": 3.828}, "standard_errors_of_sampling": {"electron_barrier_ev": 0.184, "hole_barrier_ev": 0.127, "insulator_gap_ev": 0.203, "density_g_cm3": 0.081, "optical_permittivity": 0.074}, "partly_crystallised_but_counted_with_the_rest": {"stacks": "0 of 10", "cells_of_the_glass": "0 of 6"}, "definitions": "The barrier for holes is the channel's valence edge less the insulator's, and that for electrons is the insulator's conduction edge less the channel's. By our own rule, the glass's valence edge passes over one filled level for every 20 anions, which in oxides usually puts it 0.2 to 0.7 eV under the highest, and with nitrogen can put it further. Its conduction edge passes over up to as many empty levels that are spread over fewer than ten atoms.", "run_times": ["r²SCAN and HSE06 on the channel's crystal in our DFT code (8 atoms): 8 s on 16 vCPUs (Intel Xeon).", "melt, quench and vibrations of the glass with PET-MAD, 6 runs (100 atoms): 911 to 2,819 s each on 4 vCPUs (AMD EPYC, Intel Xeon).", "r²SCAN relaxation of the glass in our DFT code, 6 runs (100 atoms): 251 to 577 s each on 16 vCPUs (Intel Xeon).", "levels of the glass in our DFT code, once with HSE06 and twice with dielectric-dependent PBE0, 6 runs (100 atoms): 369 to 763 s each on 16 vCPUs (Intel Xeon).", "melt and quench of the insulator on the channel with PET-MAD, 10 runs (273 atoms): 1,019 to 1,316 s each on 16 vCPUs (AMD EPYC).", "r²SCAN relaxation of the stack in our DFT code, 10 runs (369 atoms): 295 to 936 s each on 16 vCPUs (Intel Xeon)."]}